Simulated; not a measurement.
{"material": "amorphous Ta₅₉Al₁₈Zr₁₈Si₅ oxide", "nominal_atomic_percent": {"Al": 5.62, "O": 68.8, "Si": 1.56, "Ta": 18.41, "Zr": 5.62}, "how_its_cells_were_made": "The learned potential PET-MAD-S 1.6 cooled 6 melts of about 100 atoms (starting temperature 3900 to 4300 K) at 85 to 94 K/ps, with its pressure corrected to DFT's, to 45% of their starting temperature, and then to 300 K in a few ps. VASP, in r²SCAN+rVV10 without spin, then relaxed each glass's atoms and volume at 0 K. Springs kept the hot anions from pairing. So fast a quench leaves more disorder than a real glass has, and the composition may really crystallise or unmix.", "cell": "Number 1 of 6. One cell's values scatter about the glass's.", "atoms_in_the_cell": {"Al": 6, "O": 68, "Si": 1, "Ta": 18, "Zr": 6}, "structure": {"method": "A learned potential's quench, last relaxed in r²SCAN+rVV10 by our DFT code.", "cubic_cell_side_angstrom": 10.981, "positions_angstrom": {"Al": [[1.74, 0.26, 3.17], [5.63, 9.87, 2.18], [10.19, 2.81, 9.46], [0.96, 0.67, 9.02], [4.21, 0.8, 4.39], [1.41, 3.04, 7.25]], "O": [[6.18, 1.7, 7.43], [6.43, 6.58, 5.7], [10.56, 3.82, 3.24], [1.14, 5.45, 5.9], [2.94, 4.45, 9.73], [8.56, 4.31, 0.95], [9.17, 10.77, 4.51], [2.99, 6.1, 7.34], [4.31, 0.85, 9.39], [1.8, 1.41, 7.68], [5.53, 6.9, 8.33], [5.66, 1.84, 4.65], [3.88, 1.09, 6.14], [5.56, 5.03, 10.57], [6.86, 6.63, 1.21], [4.1, 5.54, 2.1], [3.07, 1.78, 3.46], [10.26, 1.11, 9.08], [1.77, 4.11, 1.38], [0.07, 2.78, 6.11], [8.71, 2.31, 4.38], [8.98, 3.9, 8.97], [1.53, 7.35, 9.1], [10.77, 2.93, 0.16], [9.55, 0.57, 1.7], [10.59, 5.84, 8.01], [7.34, 9.79, 2.43], [1.35, 7.95, 0.87], [7.49, 4.83, 3.74], [1.21, 7.1, 3.79], [7.68, 2.34, 2.12], [0.51, 9.9, 2.82], [6.86, 3.66, 5.88], [3.23, 8.98, 6.59], [9.34, 10.42, 7.27], [0.35, 10.95, 5.74], [3.9, 6.93, 10.43], [0.4, 1.47, 3.43], [5.75, 8.98, 5.81], [4.58, 4.17, 4.86], [4.82, 8.35, 1.91], [2.14, 4.63, 3.94], [2.69, 10.42, 4.53], [3.55, 2.51, 0.66], [9.55, 8.45, 1.46], [8.31, 8.56, 8.89], [1.8, 1.3, 10.4], [5.04, 4.14, 7.85], [8.04, 5.88, 7.59], [3.8, 6.97, 4.77], [5.51, 3.34, 2.37], [10.75, 9.67, 10.26], [6.09, 9.93, 8.27], [6.52, 2.24, 10.25], [7.83, 0.12, 9.88], [9.15, 6.3, 10.09], [1.43, 10.05, 8.44], [2.58, 10.97, 1.7], [4.94, 10.3, 3.73], [9.81, 8.47, 3.94], [9.63, 5.67, 5.13], [2.95, 3.54, 6.56], [10.35, 6.22, 2.39], [3.1, 9.74, 10.46], [8.46, 8.21, 6.2], [0.39, 8.24, 6.45], [5.29, 0.06, 0.93], [0.78, 3.43, 8.88]], "Si": [[9.14, 5.47, 8.71]], "Ta": [[7.71, 5.38, 5.68], [1.51, 8.86, 10.16], [3.6, 0.5, 0.25], [4.17, 8.82, 4.99], [9.13, 10.01, 2.63], [1.07, 6.75, 7.36], [9.84, 9.27, 5.73], [4.93, 6.72, 1.0], [9.2, 10.15, 9.13], [4.96, 2.83, 6.44], [1.89, 3.27, 10.72], [0.14, 5.38, 4.04], [0.33, 8.05, 2.46], [6.93, 3.04, 3.79], [3.17, 5.28, 5.46], [10.34, 1.5, 4.95], [6.12, 0.69, 8.99], [4.45, 5.56, 9.05]], "Zr": [[6.64, 3.54, 0.61], [8.77, 6.36, 1.01], [2.23, 10.75, 6.6], [6.79, 8.16, 7.46], [3.41, 3.6, 2.55], [9.71, 2.63, 1.87]]}}, "density": {"method": "The volume that VASP's r²SCAN+rVV10 gave after the learned potential's quench.", "known_error": "It was 4% from the measured density (root mean square) in 45 oxide glasses and dense films.", "g_per_cm3": 6.37}, "thermal_conductivity": {"method": "Calculated by the harmonic theory of Allen and Feldman, in r²SCAN+rVV10 without spin, by our plane-wave PAW DFT code. That relaxed the cell's atoms again at its volume, to 0.003 eV/Å, and found its force constants by perturbation theory, at 500 eV and Γ. They were interpolated to 4×4×4 wavevectors, with the long-ranged forces of the Born charges. A mode's diffusivity sums its couplings to the others by the heat flux, and we gave that sum's delta function a Gaussian's standard deviation of 1.2 meV, which is four spacings of the lower half of the modes. The modes have Bose–Einstein statistics, and the structure is frozen at every temperature. Anharmonicity, the long free paths of sound waves, any electrons' heat and a film's interfaces are left out.", "known_error": "It usually reads low, and it failed its check on films. For about 55 bulk oxide glasses at room temperature, it gave a median 0.8 of the measured value, and 0.65 to 1.1 for eight in ten. About a quarter of those were measured as diffusivities, which we multiplied by our own heat capacities. For 19 oxide and nitride films the median was 0.8 too, but that range was 0.5 to 1.6, and it predicted the changes between one laboratory's films no better than assuming none. In–Zn and In–Ga–Zn oxides read 0.45 to 0.75, and no oxide of Hf or Zr could be checked. Other temperatures are nearly unchecked, and the cold values can be much lower still, as Si₃N₄'s was at 100 K.", "at_300_k_w_per_m_k": 0.73, "along_x_y_and_z_at_300_k_w_per_m_k": [0.743, 0.739, 0.709], "by_temperature_w_per_m_k": {"100 K": 0.369, "150 K": 0.504, "200 K": 0.603, "250 K": 0.676, "300 K": 0.73, "400 K": 0.803, "500 K": 0.845, "600 K": 0.872}}, "dielectric_response": {"method": "Perturbation theory in r²SCAN+rVV10 by our DFT code, on a shifted 2×2×2 mesh, with the ions' part from the harmonic modes at Γ. One soft mode can dominate that part in a cell.", "known_error": "These weren't themselves checked against measurements. In 356 oxide cells both constants were a median 2% above those of a method in VASP, whose static constant erred by about 25% against measured oxides. That one was 1.6 to 1.8 times too high for five of nine films with much La or Zr, and only 0.4 to 0.6 of the four highest measured constants, those of Nb₂O₅, SrTa₂O₆, LaLuO₃ and a bismuth borate.", "electronic_dielectric_constant": 3.96, "static_dielectric_constant": 14.7, "mean_born_charges_e": {"Al": 3.1, "O": -2.32, "Si": 3.92, "Ta": 5.74, "Zr": 5.28}}, "run_times": ["r²SCAN+rVV10 relaxation, perturbation theory with a field and Allen–Feldman sums in our DFT code (99 atoms): 655 s on 16 vCPUs (AMD EPYC)."]}